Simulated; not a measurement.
{"series": "Metals at charge +2 in amorphous SiO₂ with one OH group to six Si", "what_changes": "the metal", "about": "These values are gathered from the members' own records, and the series may have further members that aren't given here. A pair of members is compared in the methods that have both. The methods disagree on it if two put it in opposite orders, each by more than any stated margin, and it's otherwise too close to tell if one is within that margin. Signs are counted likewise. A percentage is null where the mean size is within the margin. Agreement between methods doesn't show that they're right.", "quantities": [{"quantity": "the barrier to moving 10 Å from the lowest site, in eV", "methods_and_checks": ["Plane-wave PAW DFT, at Γ, as means over one to four periodic amorphous cells. The cells were quenched by a learned potential, or built by bond switching with an assumed chemistry and annealed by one, and then relaxed by DFT. r²SCAN found the structures. The other methods are single points at its lowest sites and its one or two highest tops, and may themselves prefer others. DD-PBE0 is PBE0 with 1/ε∞ of exact exchange. The guest is one added atom, and a charge is the whole cell's. The barriers missed their check, as singly charged ions' barriers in SiO₂ and As₂Se₃ were about a quarter too low, and most other films and charges are unchecked. Cells scatter by about 20%, and barriers over 2.8 eV are usually too high, as lower chains are missed."], "members": [{"member": "Mg", "note": "r²SCAN's cells give 1.83, 1.90 and 1.35.", "r²SCAN": 1.7, "r²SCAN+rVV10": 1.71, "PBEsol": 1.59, "HSE06": 1.68, "DD-PBE0": 1.92}, {"member": "Mn", "note": "r²SCAN's cells give 1.75, 1.74 and 1.15.", "r²SCAN": 1.55, "r²SCAN+rVV10": 1.56, "PBEsol": 1.5, "HSE06": 1.5, "DD-PBE0": 1.69}, {"member": "Sr", "note": "r²SCAN's cells give 1.60, 1.06 and 1.66.", "r²SCAN": 1.44, "r²SCAN+rVV10": 1.45, "PBEsol": 1.4, "HSE06": 1.43, "DD-PBE0": 1.53}, {"member": "Ba", "note": "r²SCAN's cells give 1.21, 1.08 and 2.17.", "r²SCAN": 1.49, "r²SCAN+rVV10": 1.47, "PBEsol": 1.37, "HSE06": 1.5, "DD-PBE0": 1.52}], "agreement": {"margin": 0.15, "all methods": {"on_each_member's_sign": {"agree": 4, "disagree": 0}, "on_each_pair's_order": {"agree": 2, "disagree": 0, "too_close_to_tell": 4}}, "r²SCAN+rVV10 against r²SCAN": {"on_each_member's_sign": {"agree": 4, "disagree": 0}, "on_each_pair's_order": {"agree": 2, "disagree": 0, "too_close_to_tell": 4}, "mean_difference": 0.0025, "mean_absolute_difference_as_percent_of_the_mean_size": 0.8, "mean_absolute_difference_in_changes_between_members_as_percent_of_their_mean_size": null}, "PBEsol against r²SCAN": {"on_each_member's_sign": {"agree": 4, "disagree": 0}, "on_each_pair's_order": {"agree": 2, "disagree": 0, "too_close_to_tell": 4}, "mean_difference": -0.08, "mean_absolute_difference_as_percent_of_the_mean_size": 5.2, "mean_absolute_difference_in_changes_between_members_as_percent_of_their_mean_size": null}, "HSE06 against r²SCAN": {"on_each_member's_sign": {"agree": 4, "disagree": 0}, "on_each_pair's_order": {"agree": 2, "disagree": 0, "too_close_to_tell": 4}, "mean_difference": -0.0175, "mean_absolute_difference_as_percent_of_the_mean_size": 1.5, "mean_absolute_difference_in_changes_between_members_as_percent_of_their_mean_size": null}, "DD-PBE0 against r²SCAN": {"on_each_member's_sign": {"agree": 4, "disagree": 0}, "on_each_pair's_order": {"agree": 2, "disagree": 0, "too_close_to_tell": 4}, "mean_difference": 0.12, "mean_absolute_difference_as_percent_of_the_mean_size": 7.8, "mean_absolute_difference_in_changes_between_members_as_percent_of_their_mean_size": null}}}]}